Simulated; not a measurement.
{"formula": "Sr2IrNbO6", "space_group": "P2_1/m", "property": "Mössbauer parameters", "of": {"nucleus": "193Ir"}, "method": {"name": "r²SCAN", "program": "dft", "known_error": "These runs use's own PAW data, which differ from the ground state's."}, "notes": ["Spin–orbit coupling is left out, which can move the gradients at and beside Ir. In our tests it moved some heavy elements' by next to nothing, and Bi's in Bi₂Se₃ by over half.", "The remaining notes are on the crystal's structure and ground state.", "With spin–orbit coupling a gap in r²SCAN is usually too narrow, so it needn't be nearer the real one than the gap without."], "caution": "The crystal's structure or ground state is in some doubt; see the notes after the results.", "values": {"sites": {"Ir": {"isomer_shift_mm_per_s": -2.06, "quadrupole_splitting_mm_per_s": 0.98, "Vzz_1e21_V_per_m2": 6.1, "asymmetry": 0.5, "Vzz_axis": "at 77° to its shortest bond (to O)"}}}, "structure": {"cell": {"a": 5.602, "b": 8.011, "c": 5.639, "beta": 89.75}, "sites": [["Sr", "2e", 0.0011, 0.25, 0.5077], ["Sr", "2e", 0.5069, 0.25, 0.0044], ["Ir", "2a", 0, 0, 0], ["Nb", "2d", 0.5, 0, 0.5], ["O", "2e", 0.5221, 0.25, 0.4586], ["O", "2e", 0.9458, 0.25, 0.0785], ["O", "4f", 0.2452, 0.5092, 0.2641], ["O", "4f", 0.2639, 0.0352, 0.7541]], "relaxed_in": "r²SCAN", "starting_structure": "a calculated one from the Open Quantum Materials Database"}, "ground_state": {"method": "r²SCAN", "program": "dft", "energy_above_hull_meV_per_atom": 31, "magnetic_order": "none"}, "notes_on_the_results": {"notes": ["The parameters are for atoms at rest. Velocities are for the γ ray of 73 keV. The splitting has the sign of eQVzz, for the ground level's tabulated quadrupole moment Q of +751 mb (Stone, IAEA, INDC(NDS)-0833, 2021).", "By Löwdin's projections in the DFT code, Ir's d orbitals hold 7.27 electrons, and dxy + dx²−y² − (dxz + dyz)/2 − dz² is +0.01, with z along the axis of Vzz. These counts move charge from anions to cations, so they compare only between sites with like neighbours, and to about 0.03 electron. A positive imbalance makes Vzz more positive, but uneven p orbitals, which aren't counted, often outweigh it.", "The isomer shift is against Ir metal, from the density at the nucleus by a straight line that is fitted to the measured shifts of 7 sites. So few sites make the known error itself unsure, and five of them are complex ions, which we calculated in salts of our own choice.", "The remaining notes are on the crystal's structure and ground state.", "In our tests on compounds of Rh, Ir, Pd, Pt or Au with oxygen or a halogen, so narrow a gap in r²SCAN was typically 45 to 65% narrower than HSE06's, which may itself be too wide."]}, "run_times": {"this_property": ["r²SCAN single point with electric field gradients (20 atoms, 150 k-points): 63 s on 4 vCPUs (Intel Xeon).", "r²SCAN single point (20 atoms, 150 k-points): 14 s on 16 vCPUs (AMD EPYC).", "Together these used 7.9 vCPU-minutes."]}}